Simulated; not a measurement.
{"formula": "CaWO4·2H2O", "space_group": "C2/c", "property": "orbital make-up of the electronic states", "method": {"name": "r²SCAN+rVV10, with Löwdin's projections of the states", "program": "our DFT code", "known_error": "In our tests on 61 crystals, our DFT code and VASP agreed within 0.05 eV on a centre and 1 point on a share nine times in ten, but another choice of orbitals often changes a share by 10 to 60% of itself, and typically moves a centre by 0.1 eV, or by 0.3 for an early metal's d and 0.7 for a metal's p."}, "notes": ["Our DFT code projects the states on free atoms' orbitals, made orthogonal by Löwdin's method, and our own script averages over energy, so counts and shares are approximate.", "A shell's centre is the mean energy of the middle 80% of its filled states, over all its element's atoms, and its marks are the means around their 10% and 90% points. Its count includes its share of the bonds, so a formally empty shell has one too.", "What a shell has below the lowest energy that is counted, as in the 2s bands of N, O and F, is left out, so its count can be short.", "Energies are from the valence-band top, and states are counted down to −12 eV. A shell may have gaps between its marks, so its centre is a mean and needn't be a level. Weight in a distant band can pull a mark far out, and the centre too.", "The shares of the highest filled and the lowest empty state are means over any states that are degenerate with them. Those within 0.3 eV can differ, since a flatter band nearby can outweigh that state.", "The rest of the states lies in shells that aren't named, such as most elements' outer s, or in no orbital, as between the atoms. Most metals' empty p shells aren't projected on, so their neighbours' counts and shares take in part of that weight.", "The empty d shell of Ca is projected on for the shares, and not for the counts.", "The d shell of Ca is wide enough to take in part of the neighbours' states, so its weight in the filled states can be too high.", "These states are calculated without spin–orbit coupling, which would split W 5d.", "The remaining notes are on the crystal's structure and ground state.", "In a wide-gap oxide of Ti, V, Nb, Ta, Mo or W, the gap in r²SCAN+rVV10 is typically 0 to 15% below the measured edge of absorption, by our tests."], "values": {"filled_shells": {"W 5d": {"electrons_per_atom": 3.2, "centre_eV": -3.11, "lower_mark_eV": -3.8, "upper_mark_eV": -2.4}, "O 2p": {"electrons_per_atom": 4.9, "centre_eV": -1.78, "lower_mark_eV": -4.9, "upper_mark_eV": -0.2}, "H 1s": {"electrons_per_atom": 0.3, "centre_eV": -5.84, "lower_mark_eV": -6.3, "upper_mark_eV": -3.4}}, "shares_within_0.3_eV_of_the_valence_band_top_percent": {"O 2p": 98, "Ca 3d": 1, "the rest": 1}, "shares_within_0.3_eV_of_the_conduction_band_bottom_percent": {"W 5d": 57, "O 2p": 30, "Ca 3d": 5, "H 1s": 2, "the rest": 6}, "shares_of_the_highest_filled_state_percent": {"O 2p": 98, "the rest": 1}, "shares_of_the_lowest_empty_state_percent": {"W 5d": 56, "O 2p": 25, "Ca 3d": 13, "H 1s": 2, "the rest": 5}}, "structure": {"cell": {"a": 6.917, "b": 15.512, "c": 6.103, "beta": 121.79}, "sites": [["Ca", "4e", 0, 0.1811, 0.25], ["W", "4e", 0, 0.6651, 0.25], ["O", "8f", 0.1192, 0.2686, 0.6104], ["O", "8f", 0.2086, 0.0715, 0.5366], ["O", "8f", 0.2746, 0.1007, 0.0164], ["H", "8f", 0.221, 0.0091, 0.5222], ["H", "8f", 0.2364, 0.0812, 0.7095]], "relaxed_in": "r²SCAN+rVV10", "starting_structure": "a calculated one from the Open Quantum Materials Database"}, "ground_state": {"method": "r²SCAN+rVV10", "program": "our DFT code", "energy_above_hull_meV_per_atom": 56, "magnetic_order": "none"}, "run_times": {"this_property": ["Our DFT code, r²SCAN+rVV10 single point with density of states, 2 runs (24 atoms, 5×5×5 k-mesh, 11×11×11 k-mesh for the density of states): 88 s to 1.8 min each on 16 vCPUs (Intel Xeon).", "Of these, the runs added for the analysis of the shells (methods run: r²SCAN+rVV10) used 28 vCPU-minutes.", "Of these, the runs added for the analysis of the band edges (methods run: r²SCAN+rVV10) used 23 vCPU-minutes.", "A calculation may also rest on runs that weren't added for it."]}}